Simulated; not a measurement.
{"conductor": "Pd2Al3 (D513)", "space_group": "P-3m1 (164)", "shape": "a free-standing (11-20) film", "atoms_in_the_bare_cut's_repeat": "Al3Pd2", "nominal_thickness_nm_at_r²SCAN's_lattice": 0.21, "series": ["The (11-20) films of Pd2Al3 (D513)"], "about": "The ballistic conductance counts the channels that are open along the current, with the atoms at rest. It's the most that this perfect periodic structure could pass, with ideal contacts, and isn't a resistivity: a real line conducts far less once it's longer than a mean free path, and roughness can scatter its surface's states most.", "method": "Plane-wave PAW DFT in VASP, in r²SCAN, PBEsol, RPBE and PBEsol+SOC, at 450 eV, with the datasets Al and Pd, about 15 Å of vacuum and no dipole correction. The structure is r²SCAN's, and in PBEsol and RPBE it's scaled evenly to that method's own bulk volume, without being relaxed again. PBEsol+SOC adds spin–orbit coupling to PBEsol's converged potential, without further self-consistency. The self-consistent run, which gives the work function, has a Gaussian smearing of 0.06 eV, and k-points that span 60 Å or more. In its fixed potential we took the bands and their slopes at 396 k-points in r²SCAN, on a mesh that is 2 times as fine near the Fermi level. Our own script then continued each level linearly across its cell of that mesh, found the chemical potential at 300 K, and averaged the number of open channels over the electrons' energies. The bulk's values are calculated likewise, along the same direction. The nominal thickness is that of a layer that holds the conductor's atoms at the bulk's mean volume for an atom. The excess energy is at 0 K, over as much of the bulk crystal as its atoms make. 1 fΩ m² is 10⁻¹⁵ Ω m², and one quantum is 77.5 µS.", "structure_found_by": "It's a flat cut through the crystal. It keeps r²SCAN's bulk lattice along its plane, in the shortest repeat. PBEsol relaxed all its atoms, both as cut and from a shaken start with no symmetry. The shaken one ended no lower, to within 4 meV, so r²SCAN then relaxed the other. Longer repeats and other packings weren't searched, so it needn't be the lowest form, and a real film might reconstruct or break up. r²SCAN's relaxation has 0.1 eV of smearing, and k-points that span 40 Å or more. With those it also tried a start with parallel moments and one with mixed signs. No moment of 0.1 μB stayed that lowers the cell by 3 meV, so the final runs start with no spin.", "tests": "Our sums gave free electrons' exact conductance within 1% in one, two and three dimensions, but they can miscount at a node or a small gap, usually upwards, unless the mesh there is very fine. Several metals' bulk conductances are within about 1% of those that a second code, our DFT code, gave by another method, and CoSi's and CuAl2's within 3%. A finer mesh moved most tested bulks' by at most about 1%. In seven films, of Cu, Ru, Mo, NiAl, MoP, CoSi and NbAs, a cutoff of 600 eV, 5 Å more vacuum, denser k-points or a finer mesh for the bands moved r²SCAN's conductance by at most 1.1%, its excess energy by 0.4% and its work function by 0.03 eV (0.7%). ", "lab_check": "The conductance hasn't been checked against measurements. The work functions missed our check, on 24 clean faces of ten elements, in films of 1.5 nm or more, against Derry, Kern and Worth's recommended values (as arXiv:1902.07811 quotes them). On average r²SCAN's were 0.28 eV (5.9%) off, PBEsol's 0.20 eV (4.2%) and RPBE's 0.41 eV (8.7%), mostly too low, where our mark was 5%. Their changes between faces were 38 to 43% off, against a mark of 35%, though about 89% had the right sign.", "results": {"r²SCAN": {"ballistic_conductance_along": {"[0001]": {"in_quanta_of_2e2_over_h_per_nm_of_width": 3.7, "per_area_of_the_cross_section_per_fOhm_m2": 1.36, "the_bulk's_per_fOhm_m2": 0.435, "over_the_bulk's": 3.12, "quanta_with_the_chemical_potential_shifted_by_eV": {"-0.2": 3.25, "-0.1": 3.48, "+0.1": 3.88, "+0.2": 3.56}, "conductivity_over_the_bulk's_if_all_states_had_one_lifetime": 2.95}, "[1-100]": {"in_quanta_of_2e2_over_h_per_nm_of_width": 2.83, "per_area_of_the_cross_section_per_fOhm_m2": 1.04, "the_bulk's_per_fOhm_m2": 0.548, "over_the_bulk's": 1.9, "quanta_with_the_chemical_potential_shifted_by_eV": {"-0.2": 2.5, "-0.1": 2.67, "+0.1": 2.98, "+0.2": 2.87}, "conductivity_over_the_bulk's_if_all_states_had_one_lifetime": 1.38}}, "density_of_states_at_the_chemical_potential_per_eV_and_atom_of_the_conductor": 0.621, "the_bulk's_density_of_states": 0.22, "work_function_eV": 4.47, "excess_energy_eV_per_atom": 1.321, "excess_energy_per_nominal_surface_J_m2": 1.4}, "PBEsol": {"lengths_scaled_by": 0.9976, "ballistic_conductance_along": {"[0001]": {"in_quanta_of_2e2_over_h_per_nm_of_width": 3.58, "per_area_of_the_cross_section_per_fOhm_m2": 1.32, "the_bulk's_per_fOhm_m2": 0.46, "over_the_bulk's": 2.86, "quanta_with_the_chemical_potential_shifted_by_eV": {"-0.2": 3.26, "-0.1": 3.48, "+0.1": 3.82, "+0.2": 3.67}, "conductivity_over_the_bulk's_if_all_states_had_one_lifetime": 2.75}, "[1-100]": {"in_quanta_of_2e2_over_h_per_nm_of_width": 2.85, "per_area_of_the_cross_section_per_fOhm_m2": 1.05, "the_bulk's_per_fOhm_m2": 0.57, "over_the_bulk's": 1.84, "quanta_with_the_chemical_potential_shifted_by_eV": {"-0.2": 2.53, "-0.1": 2.68, "+0.1": 2.98, "+0.2": 2.86}, "conductivity_over_the_bulk's_if_all_states_had_one_lifetime": 1.36}}, "density_of_states_at_the_chemical_potential_per_eV_and_atom_of_the_conductor": 0.646, "the_bulk's_density_of_states": 0.239, "work_function_eV": 4.5, "excess_energy_eV_per_atom": 1.355, "excess_energy_per_nominal_surface_J_m2": 1.45}, "RPBE": {"lengths_scaled_by": 1.014, "ballistic_conductance_along": {"[0001]": {"in_quanta_of_2e2_over_h_per_nm_of_width": 3.61, "per_area_of_the_cross_section_per_fOhm_m2": 1.31, "the_bulk's_per_fOhm_m2": 0.456, "over_the_bulk's": 2.87, "quanta_with_the_chemical_potential_shifted_by_eV": {"-0.2": 3.12, "-0.1": 3.38, "+0.1": 3.79, "+0.2": 3.46}, "conductivity_over_the_bulk's_if_all_states_had_one_lifetime": 2.76}, "[1-100]": {"in_quanta_of_2e2_over_h_per_nm_of_width": 2.79, "per_area_of_the_cross_section_per_fOhm_m2": 1.01, "the_bulk's_per_fOhm_m2": 0.56, "over_the_bulk's": 1.8, "quanta_with_the_chemical_potential_shifted_by_eV": {"-0.2": 2.42, "-0.1": 2.61, "+0.1": 2.96, "+0.2": 2.84}, "conductivity_over_the_bulk's_if_all_states_had_one_lifetime": 1.34}}, "density_of_states_at_the_chemical_potential_per_eV_and_atom_of_the_conductor": 0.668, "the_bulk's_density_of_states": 0.251, "work_function_eV": 4.25, "excess_energy_eV_per_atom": 1.06, "excess_energy_per_nominal_surface_J_m2": 1.1}, "PBEsol+SOC": {"lengths_scaled_by": 0.9976, "ballistic_conductance_along": {"[0001]": {"in_quanta_of_2e2_over_h_per_nm_of_width": 3.25, "per_area_of_the_cross_section_per_fOhm_m2": 1.2, "the_bulk's_per_fOhm_m2": 0.449, "over_the_bulk's": 2.67, "quanta_with_the_chemical_potential_shifted_by_eV": {"-0.2": 2.96, "-0.1": 3.19, "+0.1": 3.48, "+0.2": 3.55}, "conductivity_over_the_bulk's_if_all_states_had_one_lifetime": 2.47}, "[1-100]": {"in_quanta_of_2e2_over_h_per_nm_of_width": 2.76, "per_area_of_the_cross_section_per_fOhm_m2": 1.02, "the_bulk's_per_fOhm_m2": 0.567, "over_the_bulk's": 1.8, "quanta_with_the_chemical_potential_shifted_by_eV": {"-0.2": 2.49, "-0.1": 2.6, "+0.1": 2.88, "+0.2": 2.87}, "conductivity_over_the_bulk's_if_all_states_had_one_lifetime": 1.33}}, "density_of_states_at_the_chemical_potential_per_eV_and_atom_of_the_conductor": 0.643, "the_bulk's_density_of_states": 0.239}}, "agreement_on_the_conductance_per_area": {"[0001]": {"range_across_methods_as_percent_of_their_mean": 12, "it_is": "above the bulk's in every method"}, "[1-100]": {"range_across_methods_as_percent_of_their_mean": 4, "it_is": "above the bulk's in every method"}}, "inside_the_film": {"about": "In r²SCAN. The shares of the conductance along [0001] weigh each state by its projections on the atoms' spheres, which favour d orbitals.", "layers": 1, "percent_of_the_conductance_by_layer_from_the_top": [["Al3Pd2", 100.0]]}, "structure_in_r²SCAN": {"repeat_A": [[5.1589, 0.0, 0.0], [0.0, 7.3066, 0.0]], "currents'_directions": {"[0001]": [1.0, 0.0, 0.0], "[1-100]": [0.0, 1.0, 0.0]}, "atoms_A": [["Pd", 4.453, 4.949, 7.5], ["Pd", 0.706, 2.357, 7.5], ["Al", 1.806, 4.766, 7.5], ["Al", 3.353, 2.541, 7.5], ["Al", 0.0, 0.0, 7.5]]}, "run_times": ["r²SCAN relaxation of a bulk crystal, in VASP, 2 runs (5 atoms): 88 to 93 s each on 16 vCPUs (AMD EPYC, Intel Xeon).", "r²SCAN bands of a bulk crystal, in VASP (5 atoms): 320 s on 32 vCPUs (AMD EPYC).", "PBEsol relaxation of a bulk crystal, in VASP, 2 runs (5 atoms): 19 to 89 s each on 16 vCPUs (AMD EPYC).", "PBEsol bands of a bulk crystal, in VASP (5 atoms): 315 s on 32 vCPUs (Intel Xeon).", "RPBE relaxation of a bulk crystal, in VASP, 2 runs (5 atoms): 21 to 83 s each on 16 vCPUs (AMD EPYC).", "RPBE bands of a bulk crystal, in VASP (5 atoms): 164 s on 32 vCPUs (AMD EPYC).", "PBEsol bands with spin–orbit coupling of a bulk crystal, in VASP (5 atoms): 662 s on 32 vCPUs (AMD EPYC).", "PBEsol relaxation of a film, in VASP, 2 runs (5 atoms): 161 to 238 s each on 16 vCPUs (AMD EPYC).", "r²SCAN relaxation of a film, in VASP (5 atoms): 205 s on 16 vCPUs (AMD EPYC).", "r²SCAN single point of a film, in VASP, 2 runs (5 atoms): 476 to 865 s each on 16 vCPUs (AMD EPYC, Intel Xeon).", "r²SCAN bands of a film, in VASP (5 atoms): 1,690 s on 16 vCPUs (Intel Xeon).", "r²SCAN single point of a bulk crystal, in VASP (5 atoms): 717 s on 16 vCPUs (Intel Xeon).", "PBEsol bands of a film, in VASP (5 atoms): 658 s on 16 vCPUs (AMD EPYC).", "PBEsol single point of a bulk crystal, in VASP (5 atoms): 426 s on 16 vCPUs (AMD EPYC).", "RPBE bands of a film, in VASP (5 atoms): 690 s on 16 vCPUs (Intel Xeon).", "RPBE single point of a bulk crystal, in VASP (5 atoms): 157 s on 16 vCPUs (Intel Xeon).", "PBEsol bands with spin–orbit coupling of a film, in VASP (5 atoms): 4,803 s on 16 vCPUs (AMD EPYC)."]}